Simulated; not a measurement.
{"formula": "LiTl2MoF6", "space_group": "Fm-3m", "property": "magnetic ground state among collinear orders", "method": {"name": "r²SCAN+U (U = 2.7 eV on Mo)", "program": "dft", "known_error": "On oxides and halides with a U in our tests, it told rightly whether a magnet has a net moment or is an antiferromagnet in 158 of 184, missed measured ordered moments by 0.3 μB on average, and gave an order to 10 of 11 that really have none. Its competing phases and elements may have used any of our builds. Put on one zero, their energies agreed within 0.13 meV per atom in nine of ten, but about one magnetic run in fifty ended in another state."}, "notes": ["The moments are spins alone, and a site's is that within a sphere whose radius is about 0.4 of its atom's shortest bond. That holds only a third to three quarters of a 4d or 5d ion's spin.", "The values with spin–orbit coupling rest on a further run, with no atom moved and the spins started along c. All the others leave it out.", "The gap in r²SCAN+U may be too narrow, but a U on Mo or W can also open a gap in a crystal that is really a metal."], "caution": "Some of these results are doubtful; see the notes after them.", "structure": {"cell": {"a": 8.361}, "sites": [["Li", "4a", 0, 0, 0], ["Tl", "8c", 0.25, 0.25, 0.25], ["Mo", "4b", 0.5, 0.5, 0.5], ["F", "24e", 0.2518, 0, 0]], "relaxed_in": "r²SCAN+U (U = 2.7 eV on Mo)", "starting_structure": "a calculated one from the Alexandria database"}, "values": {"magnetic_order": "ferromagnetic", "kind_of_order_is_decided_in_this_method": false, "net_moment_μB_per_formula_unit": 3.0, "magnetisation_T": 0.24, "site_moments_μB": {"Mo": 1.76, "F": 0.03}, "with_spin_orbit": {"sizes_of_spin_moments_μB": {"Mo": 1.75}, "net_spin_moment_μB_per_formula_unit": 3.0}, "without_it_on_the_same_k_points": {"sizes_of_spin_moments_μB": {"Mo": 1.76}, "net_spin_moment_μB_per_formula_unit": 3.0}, "list_of_orders": [{"order": "spins opposed in 2/3 of the Mo–Mo pairs at 5.91 Å", "energy_meV_per_magnetic_atom": -0.1}, {"order": "spins opposed in half of the Mo–Mo pairs at 5.91 Å", "energy_meV_per_magnetic_atom": -0.1}, {"order": "parallel spins", "energy_meV_per_magnetic_atom": 0}, {"order": "no moments", "energy_meV_per_magnetic_atom": 3854}]}, "ground_state": {"method": "r²SCAN+U", "program": "dft", "energy_above_hull_meV_per_atom": 0}, "notes_on_the_results": {"notes": ["By their coarse meshes of k-points, the list's energies can be several meV off.", "The lowest orders that were compared lie within 1 meV per magnetic atom of each other, so in this method the crystal would order only below about 10 K, if at all, unless other pairs of spins couple more strongly.", "The magnetic order is undecided, since the lowest states are too close to rank with confidence. One of them has opposed spins and no net moment, and the values are for another.", "No state is clearly lower than this one, of those found from four collinear starts. The list's distances and energies, per Mo, are from rougher runs with fewer k-points, on the structure relaxed from parallel spins. With the full k-points, and relaxed only where that promised a gain, the best other state lies 0.1 meV per Mo lower. That is so slight that parallel spins are shown by convention. The gap depends on the order: in r²SCAN+U and on the same k-points, another state, with opposed spins and no net moment, has a gap that is 0.06 eV wider. In the rougher runs, an opposed order at −0.1 meV per Mo has a gap in r²SCAN+U that is 0.14 eV wider than parallel spins'. In the list, the state at +3854 is a metal."]}}